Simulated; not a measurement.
{"formula": "Cs3EuF6", "space_group": "R-3m", "property": "effective masses", "method": {"name": "r²SCAN without spin–orbit coupling or phonons, as the bare bands' conductivity masses, averaged over each edge's carriers at 300 K", "program": "The DFT code and BoltzTraP2 26.3.1"}, "notes": ["A carrier's mass is the harmonic mean over directions.", "The distance to the next band is the least at one k-point, among the states within 0.1 eV of the edge.", "A density-of-states mass is that of one band with both spins which would hold as many carriers.", "Spin–orbit coupling on its heavy atoms can change the masses markedly.", "The moments are held in their order, which a real crystal may have lost at 300 K. Another order, even of nearly the same energy, can halve or double a heavy mass.", "Values are capped at 50 mₑ. A heavier mass is only rough, and the interpolation's noise can make it far too light.", "Coordinates of k are in the reciprocal axes of the conventional cell.", "The remaining notes are on the crystal's structure and ground state.", "r²SCAN puts Eu's filled 4f levels too high, which narrows the gap of a compound of divalent Eu or closes it, and its volume can be 5% too small. It also binds trivalent Eu too weakly, by about 0.6 eV for each Eu atom beyond its usual error, in our test against measurement.", "Beside the open 4f shell of trivalent Ce, Eu or Yb, the gap in r²SCAN usually opens at the 4f levels, and was 4 to 8 times too narrow in our tests on five oxides.", "r²SCAN can choose the wrong magnetic order, or give one to a crystal that really has none."], "caution": "Some of these results are doubtful; see the notes after them.", "structure": {"cell": {"a": 6.747, "c": 19.846}, "sites": [["Cs", "3a", 0, 0, 0], ["Cs", "6c", 0, 0, 0.2187], ["Eu", "3b", 0, 0, 0.5], ["F", "18h", 0.1608, 0.8392, 0.5603]], "relaxed_in": "r²SCAN", "starting_structure": "a guess, made by putting other elements into another crystal's structure, and relaxing or resizing it with learned potentials"}, "values": {"electron_mass_mₑ": "over 50", "electron_masses_by_direction_mₑ": {"in the ab plane": "over 50", "along c": "over 50"}, "electron_density_of_states_mass_mₑ": 19, "effective_density_of_conduction_states_at_300_K_per_cm3": 2.1e+21, "conduction_bottom_at": "zone-boundary point k = (0, 0, 1.5)", "distance_to_the_next_conduction_band_of_its_spin_eV": 3.6, "distance_to_the_conduction_bottom_of_the_other_spin_eV": 3.67, "hole_mass_mₑ": "over 50", "hole_masses_by_direction_mₑ": {"in the ab plane": "over 50", "along c": "over 50"}, "hole_density_of_states_mass_mₑ": 32, "effective_density_of_valence_states_at_300_K_per_cm3": 4.5e+21, "valence_top_at": "zone-boundary point k = (0, 0.5, 1)", "distance_to_the_next_valence_band_of_its_spin_eV": 0.0, "distance_to_the_valence_top_of_the_other_spin_eV": 1.84}, "ground_state": {"method": "r²SCAN", "program": "dft", "energy_above_hull_meV_per_atom": 20, "magnetic_order": "ferromagnetic", "kind_of_order_is_decided_in_this_method": false}, "notes_on_the_results": {"notes": ["Electrons, whose edge lies at the zone-boundary point k = (0, 0, 1.5): 180 mₑ in the ab plane and 120 along c, with a harmonic mean of 160. Their density-of-states mass, that of one band with both spins which would hold as many carriers as all their valleys do, is 19.2 mₑ. At the edge's own wavevector, the next band of its spin lies 4.43 eV higher. Among the states within 0.1 eV of the edge, that vertical distance falls to about 3.60 eV. The other spin's edge lies about 3.67 eV higher.", "Holes, whose edge lies at the zone-boundary point k = (0, 0.5, 1): 150 mₑ in the ab plane and 100 along c, with a harmonic mean of 130. Their density-of-states mass, that of one band with both spins which would hold as many carriers as all their valleys do, is 31.7 mₑ. Two bands of one spin meet at the edge, to within 5 meV. The other spin's edge lies about 1.84 eV lower.", "The gap of these bands, 1.00 eV, is well under HSE06's, 5.20, so their edges may be other states than the real ones, or have other shapes.", "The remaining notes are on the crystal's structure and ground state.", "The crystal's relaxation moved far from the starting structure.", "The crystal's relaxation began in space group Fm-3m with 10 atoms in the primitive cell, and didn't keep that symmetry.", "The crystal lies 20 meV per atom above another structure of this formula, one built by analogy in space group P2_1/c.", "Its Eu has a moment of about 6 μB, which marks it as trivalent, or nearly so. The real trivalent ion has no moment in its ground state, since its orbital moment, which is left out here, cancels its spin. r²SCAN also puts its one empty majority-spin 4f level at or just above the Fermi level, which closes any real gap or makes it far too narrow.", "The magnetic order is undecided, since the lowest states are too close to rank with confidence."], "on_the_method": {"known_error": "We have no test on magnets or on bands as narrow as its electrons' and holes', whose masses depend strongly on the functional, and whose real carriers often hop as small polarons."}}, "run_times": {"this_property": ["r²SCAN single point with band energies, 4 runs (10 atoms, 200 k-points, spin-polarised): from 9 s (bands at 40 k-points) to 44 s (bands at 320 k-points) on 16 vCPUs, summing to 82 s.", "BoltzTraP2, band interpolation and Boltzmann transport (10 atoms, 4 bands, 32 irreducible k-points): 3 s on 4 vCPUs (AMD EPYC).", "Together these used 22 vCPU-minutes."]}}